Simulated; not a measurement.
{"formula": "Cs2KAsBr6", "space_group": "Fm-3m", "property": "refractive index and optical absorption", "method": {"name": "r²SCAN+rVV10 by independent particles, moved to HSE06's gap, without excitons, local fields, phonons or spin–orbit coupling", "program": "dft", "known_error": "In our tests on 54 crystals with direct gaps over 1.2 eV, it missed the refractive index measured below the gap by 3% on average, while Abbe numbers were about a quarter too high, and absorption near the edge was often only half the measured."}, "notes": ["The onsets share the error of HSE06's gap. In our tests on 150 semiconductors to which it gave 1 to 4 eV, HSE06 missed the measured gap by 0.3 eV on average, and was up to about 1 eV too narrow in ionic ones.", "The remaining notes are on the crystal's structure and ground state.", "The gap of a halide in r²SCAN+rVV10 is typically 25 to 35% too narrow, by our tests."], "caution": "Some of these results are doubtful; see the notes after them.", "values": {"refractive_index_at_long_wavelengths": 1.95, "electronic_permittivity": 3.8, "refractive_index_at_589_nm": 2.04, "abbe_number": 13, "onset_of_direct_absorption_at_1_per_μm_eV": 3.68, "onset_above_band_gap_eV": 0.0, "onset_of_direct_absorption_at_10_per_μm_eV": 3.85, "direct_absorption_at_589_nm_per_μm": 0, "efficiency_of_an_ideal_solar_cell_0.5_μm_thick_by_direct_absorption_percent": 0.6}, "structure": {"cell": {"a": 11.369}, "sites": [["Cs", "8c", 0.25, 0.25, 0.25], ["K", "4a", 0, 0, 0], ["As", "4b", 0.5, 0.5, 0.5], ["Br", "24e", 0.2683, 0, 0]], "relaxed_in": "r²SCAN+rVV10", "starting_structure": "a calculated one from the Materials Project"}, "ground_state": {"method": "r²SCAN+rVV10", "program": "dft", "energy_above_hull_meV_per_atom": 49, "magnetic_order": "none"}, "notes_on_the_results": {"notes": ["Every transition is moved up by 0.52 eV, which makes the least direct gap 3.68 eV, as in HSE06. That is also its band gap.", "The transition across r²SCAN+rVV10's least direct gap, at L, is allowed: its Kane energy 2|p|²/m is 1.91 eV, as a mean over polarisations.", "Up to 11 eV, the mean ε₂, smoothed by 0.1 eV, has peaks of 8.1 at 4.5 eV, 8.4 at 5.8 eV and 5.0 at 8.0 eV.", "Spin–orbit coupling, which is left out, narrows the band gap by 0.07 eV, and may move the onsets by as much."]}, "run_times": {"this_property": ["HSE06 single point with band energies (10 atoms, 16 k-points, bands at 2 k-points): 8 s on 16 vCPUs (AMD EPYC 9R45).", "r²SCAN+rVV10 single point with independent-particle optics (10 atoms, 4×4×4 k-mesh, 105 bands, k·p interpolation between the k-points): 47 s on 4 vCPUs (Intel Xeon).", "r²SCAN+rVV10 single point with independent-particle optics (10 atoms, 4×4×4 k-mesh, 1 k-point for the optics, 25 empty bands): 24 s on 4 vCPUs (Intel Xeon).", "Together these used 6.9 vCPU-minutes."]}}